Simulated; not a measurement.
{"what": "The passage of one Ru atom through monolayer 1T-HfSe₂ with no defect.", "series": ["Metals through monolayer 1T-HfSe₂ with no defect (the metal changes)", "Ru through openings in monolayer 1T-HfSe₂ (the opening changes)", "Ru through sheets with no defect (the sheet changes)"], "method": "Plane-wave PAW DFT in our DFT code, with a smooth cutoff about 450 eV, Gaussian smearing of 0.01 eV, a dipole correction and a search for lower electronic states at each minimum and top. Structures, and every value that names no other method, are from r²SCAN+rVV10 on Γ alone, at its own lattice constant. The values of HSE06+rVV10, rev-vdW-DF2, RPBE are single points at those structures, and not their own minima or saddles. HSE06's rVV10 has our DFT code's own fitted damping. RPBE has no dispersion. Each value under energies includes the change that r²SCAN+rVV10 gave on a Γ-centred 3×3 k-mesh. The periodic cell is neutral, with one guest, and the sheet free-standing, with no substrate, metal film or field. Energies are static, with no zero-point or thermal terms, and with collinear spin and no spin–orbit coupling.", "search": "The learned potential PET-MAD-S 1.6 proposed the structures: it dropped the atom on up to ten spots of each face (or of one, where they're alike) and put it at 16 random places in the sheet, all within 2.5 Å of the cell's middle, and relaxed 6 ways through, of which 3 had their minima relaxed in DFT. The minima and tops given here were then relaxed in r²SCAN+rVV10, with every atom free and the cell fixed, the tops by a climbing elastic band. The atom was also dropped on any of the usual sites that those lacked in r²SCAN+rVV10 itself. The path is the lowest over all those hops, which may be joined through copies by symmetry. Hops that looked far lower than the highest weren't climbed. No path was tried on which the atom stays behind in place of one of the sheet's, so a lower route may exist.", "lab_check": "The barriers are unchecked, as we found no measured one for a metal's passage through a known opening. Against related measurements, mostly on supported sheets or bulk crystals, r²SCAN+rVV10 missed two of our marks. Taking a top under the free atom's energy plus 0.3 eV as passable, it gave 4 of 5 reported outcomes (3 of them inferred with DFT's help), but not the only one that was blocked, Au at bilayer silica. For K on graphene it gave a binding 46% (0.46 eV) stronger, and a height just over 7% lower, than those on graphite, against marks of 25% and 7%. It met our marks on 6 bond lengths in graphene's holes (1.2% off on average; 4 are EXAFS fits of N-doped carbon powders) and on adatoms' sites and magnetism (5 of 6 right, but not Co's site).", "known_errors": "The search can miss a lower path or minimum. A second one, with other random starts and twice the effort, moved 5 of 58 random cases' barriers by over 0.1 eV: one down by 0.4 eV (53%), and four up by 8 to 14%. Another learned potential led DFT to a barrier over 0.1 eV lower in 2 of 27 (by 4 to 5%), and to such a deeper minimum in 1 of 28 (by 7% of its binding). Cells about twice as large moved 10 barriers by 0.05 eV on average (1.5% of their mean, but 45% of the smallest), and their binding energies by up to 7%, though the cases that depend most on the k-mesh weren't among them. In 4 cases VASP, on the same structures, differed by up to 0.02 eV in the barrier (at most 8%) and up to 0.13 eV in the binding energy (29% of that one).", "definitions": "A minimum counts if the guest has pulled none of the sheet's atoms from its place, or else only where no other was found. A landing is the lowest such one that an atom dropped from that side relaxed into, which can lie within the sheet, or at which the proposed paths stopped at over 2.1 Å from the middle on that side, if the way from there has the same top. A barrier is the path's top over that landing, so it leaves out the energy to get away again afterwards. The binding energy is the free atom's and the empty sheet's, less that of the deepest minimum that counts, which needn't lie on the path. A height is over the sheet's middle plane, as that lies about the atom. The solid metal is hcp Ru.", "doubts": ["Some of these results are doubtful; see the notes after them."], "empty_sheet": {"cell": "Hf16Se32", "unstrained_lattice_constant_A": 3.755, "faces_are_alike": true, "widest_straight_channel_radius_to_the_nuclei_A": 1.24, "cell_moment_muB": {"r²SCAN+rVV10": 0.0, "HSE06+rVV10": 0.0, "rev-vdW-DF2": 0.0, "RPBE": 0.0}, "highest_filled_and_lowest_empty_level_from_the_upper_vacuum_eV": {"r²SCAN+rVV10": [-5.88, -4.96], "HSE06+rVV10": [-6.13, -4.84]}}, "free_atom_moment_muB": {"r²SCAN+rVV10": 4.0, "HSE06+rVV10": 4.0, "rev-vdW-DF2": 4.0, "RPBE": 4.0}, "outcome": "In r²SCAN+rVV10 the cell's moment is 2 μB at the upper landing and 0 at the top, so the barrier assumes that the spin changes freely on the way.", "energies": {"barrier_from_above_eV": {"r²SCAN+rVV10": 1.73, "HSE06+rVV10": 1.94, "rev-vdW-DF2": 1.31, "RPBE": 1.51}, "binding_energy_eV": {"r²SCAN+rVV10": 4.33, "HSE06+rVV10": 4.09, "rev-vdW-DF2": 4.87, "RPBE": 3.87}, "top_over_the_free_atom_eV": {"r²SCAN+rVV10": -2.61, "HSE06+rVV10": -2.16, "rev-vdW-DF2": -3.56, "RPBE": -2.36}, "deepest_minimum_over_the_solid_metal_eV": {"r²SCAN+rVV10": 2.34}, "top_over_the_solid_metal_eV": {"r²SCAN+rVV10": 4.07}}, "rates": {"about": "log₁₀ of the passages a second of an atom at the upper landing, by Arrhenius's law with an assumed, and not calculated, attempt frequency of 10¹³ per second. It leaves out getting away on the far side, and the atom's leaving by easier ways.", "at_100_C": {"r²SCAN+rVV10": -10.4, "HSE06+rVV10": -13.2, "rev-vdW-DF2": -4.7, "RPBE": -7.4, "spread_in_decades": 8.5}, "at_400_C": {"r²SCAN+rVV10": 0.0, "HSE06+rVV10": -1.5, "rev-vdW-DF2": 3.2, "RPBE": 1.7, "spread_in_decades": 4.7}}, "landing_from_above": {"height_A": 2.07, "nearest_neighbours_A": {"Se": [2.42, 2.42, 2.42], "Hf": [2.88, 2.88, 2.88]}, "guest_hirshfeld_moment_muB": 1.53, "guest_bader_charge_e": 0.0, "largest_move_of_a_sheet_atom_A": 0.24, "cell_moment_muB": {"r²SCAN+rVV10": 2.0, "HSE06+rVV10": 2.0, "rev-vdW-DF2": 2.0, "RPBE": 2.0}, "highest_filled_and_lowest_empty_level_from_the_upper_vacuum_eV": {"r²SCAN+rVV10": [-5.52, -4.72], "HSE06+rVV10": [-5.81, -4.62]}}, "top_of_the_path": {"height_A": -0.51, "nearest_neighbours_A": {"Se": [2.39, 2.45, 2.55, 2.69], "Hf": [2.49, 2.6, 2.62]}, "guest_hirshfeld_moment_muB": 0.0, "guest_bader_charge_e": -0.26, "sheet_bonds_opened": ["Hf–Se from 2.67 to 3.97 Å", "Hf–Se from 2.67 to 3.57 Å"], "largest_move_of_a_sheet_atom_A": 0.71, "cell_moment_muB": {"r²SCAN+rVV10": 0.0, "HSE06+rVV10": 0.0, "rev-vdW-DF2": 0.0, "RPBE": 0.0}, "highest_filled_and_lowest_empty_level_from_the_upper_vacuum_eV": {"r²SCAN+rVV10": [-5.66, -5.24], "HSE06+rVV10": [-5.93, -4.97]}, "energy_of_bending_the_sheet_alone_eV": 2.2}, "path": {"about": "From above to below, in r²SCAN+rVV10, without the finer mesh. Energies count from the landing from above, and the images' include the smearing's entropy.", "steps": [{"minimum_eV": 0.0, "height_A": 2.07, "nearest_neighbours_A": {"Se": [2.42, 2.42, 2.42], "Hf": [2.88, 2.88, 2.88]}}, {"hop": "climbed", "top_eV": 0.69, "images_height_A": [2.07, 1.88, 1.59, 1.25, 1.08], "images_eV": [0.0, 0.18, 0.69, 0.62, 0.6], "images_cell_moment_muB": [2.0, 2.0, 2.0, 2.0, 0.0]}, {"minimum_eV": 0.6, "height_A": 1.08, "nearest_neighbours_A": {"Se": [2.42, 2.43, 2.43, 2.51], "Hf": [2.68, 2.69, 2.71]}}, {"hop": "climbed", "images_height_A": [1.08, 1.06, 0.94, 0.52, 0.16, 0.0], "images_eV": [0.6, 0.72, 1.1, 1.51, 1.3, 1.01], "images_cell_moment_muB": [0, 0, 0, 0, 0, 0]}, {"minimum_eV": 1.01, "height_A": 0.0, "nearest_neighbours_A": {"Hf": [2.44, 2.45, 3.07, 3.08], "Se": [2.53, 2.53, 2.63, 2.63]}}, {"hop": "climbed", "images_height_A": [0.0, -0.2, -0.51, -1.01, -1.1, -2.0, -1.08], "images_eV": [1.01, 1.36, 1.51, 0.89, 0.66, 0.6, 0.6], "images_cell_moment_muB": [0, 0, 0, 0, 0, 0, 0]}, {"minimum_eV": 0.6, "height_A": -1.08, "nearest_neighbours_A": {"Se": [2.42, 2.43, 2.43, 2.51], "Hf": [2.68, 2.69, 2.71]}}, {"hop": "a copy of another by symmetry", "top_eV": 0.69, "images_height_A": [-1.08, -1.25, -1.59, -1.88, -2.07], "images_eV": [0.6, 0.62, 0.69, 0.18, 0.0], "images_cell_moment_muB": [0.0, 2.0, 2.0, 2.0, 2.0]}, {"minimum_eV": 0.0, "height_A": -2.07, "nearest_neighbours_A": {"Se": [2.42, 2.42, 2.42], "Hf": [2.88, 2.88, 2.88]}}], "higher_paths_tops_eV": [1.86, 1.95]}, "structures": {"about": "Cartesian positions in Å, from r²SCAN+rVV10, of the guest and of 24 of the sheet's atoms about its way.", "cell": [[15.019, 0.0, 0.0], [-7.51, 13.007, 0.0], [0.0, 0.0, 17.0]], "empty": ["Hf -0.94 1.63 0.00", "Se 0.94 0.54 1.56", "Se -0.94 -0.54 -1.55", "Se -0.94 3.79 1.56", "Se -2.82 2.71 -1.56", "Hf 2.82 -4.88 0.00", "Hf 0.94 -1.63 0.00", "Se 2.82 -2.71 1.55", "Se 0.94 -3.79 -1.56", "Hf 2.81 1.63 0.00", "Se 4.69 0.54 1.56", "Se 2.82 -0.54 -1.56", "Hf 0.94 4.88 0.00", "Se 2.82 3.79 1.55", "Se 0.94 2.71 -1.56", "Hf 4.69 -1.62 0.00", "Se 4.69 2.71 -1.56", "Hf -4.69 1.62 0.00", "Se -2.82 0.54 1.56", "Se -4.69 -0.54 -1.56", "Hf -0.94 -4.88 0.00", "Hf -2.82 -1.62 0.00", "Se -0.94 -2.71 1.56", "Se -2.82 -3.79 -1.55"], "landing_from_above": ["Ru -0.94 -0.54 2.12", "Hf -0.94 1.54 0.13", "Se 1.12 0.65 1.66", "Se -0.94 -0.54 -1.56", "Se -0.94 3.79 1.59", "Se -2.76 2.69 -1.53", "Hf 2.81 -4.87 0.01", "Hf 0.86 -1.58 0.13", "Se 2.81 -2.71 1.59", "Se 0.95 -3.73 -1.53", "Hf 2.85 1.64 -0.13", "Se 4.70 0.58 1.51", "Se 2.77 -0.59 -1.53", "Hf 0.94 4.86 0.01", "Se 2.85 3.79 1.51", "Se 0.88 2.69 -1.53", "Hf 4.68 -1.63 0.01", "Se 4.70 2.71 -1.64", "Hf -4.73 1.65 -0.14", "Se -3.00 0.65 1.66", "Se -4.65 -0.59 -1.53", "Hf -0.94 -4.92 -0.13", "Hf -2.74 -1.58 0.13", "Se -0.94 -2.92 1.66", "Se -2.83 -3.73 -1.53"], "top_of_the_path": ["Ru 0.80 0.33 -0.33", "Hf -1.34 1.83 -0.49", "Se 1.38 0.34 1.99", "Se -1.08 -0.48 -1.84", "Se -1.03 3.71 1.36", "Se -3.08 2.91 -1.91", "Hf 2.85 -4.90 0.08", "Hf 1.05 -1.97 0.61", "Se 3.12 -2.92 1.85", "Se 0.99 -3.71 -1.36", "Hf 2.96 1.63 0.30", "Se 4.91 0.50 1.72", "Se 2.83 -0.60 -1.35", "Hf 0.92 4.81 -0.07", "Se 2.77 3.91 1.61", "Se 1.03 2.70 -1.58", "Hf 4.78 -1.65 0.13", "Se 4.68 2.69 -1.51", "Hf -4.85 1.64 -0.12", "Se -2.78 0.65 1.33", "Se -4.77 -0.52 -1.68", "Hf -0.99 -4.90 0.03", "Hf -2.79 -1.54 -0.20", "Se -1.17 -2.73 1.64", "Se -2.78 -3.82 -1.60"]}, "notes_on_the_results": {"doubts": ["The finer k-mesh moved r²SCAN+rVV10's binding energy from 4.58 to 4.33 eV, so it probably depends on the cell's size too."]}, "run_times": ["relaxation with r²SCAN+rVV10 in our DFT code (3 atoms): 8 s on 8 vCPUs (AMD EPYC).", "starting structures, relaxed by the learned potential PET-MAD-S 1.6 (48 atoms): 27 s on 4 vCPUs (AMD EPYC).", "r²SCAN+rVV10 relaxations in our DFT code, with searches for lower electronic states, 16 runs (48 to 49 atoms): 54 to 394 s each on 16 vCPUs (AMD EPYC).", "a search for resting places and paths, by the learned potential PET-MAD-S 1.6 (49 atoms): 705 s on 8 vCPUs (AMD EPYC).", "r²SCAN+rVV10 climbing elastic band in our DFT code, with a search for lower electronic states at its top, 10 runs (49 atoms): 419 to 1,137 s each on 16 vCPUs (AMD EPYC).", "single points in our DFT code, with searches for lower electronic states, by r²SCAN+rVV10, rev-vdW-DF2, RPBE, 4 runs (1 to 49 atoms): 30 to 748 s each on 16 vCPUs (AMD EPYC).", "HSE06+rVV10 single point in our DFT code, started from r²SCAN+rVV10's, with searches for lower electronic states, 4 runs (1 to 49 atoms): 26 to 48 s each on one H200.", "single points in our DFT code, with searches for lower electronic states, by r²SCAN+rVV10 (48 atoms): 42 s on 16 vCPUs (AMD EPYC).", "r²SCAN+rVV10 relaxation of the solid metal in our DFT code (2 atoms): 10 s on 8 vCPUs (AMD EPYC)."]}